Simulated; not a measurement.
{"formula": "Rb4AuHBr2", "space_group": "P2/m", "property": "Bader charges", "method": {"name": "r²SCAN+rVV10, with Bader's analysis of the density", "program": "our DFT code", "known_error": "In our tests on over 100 crystals, our DFT code's and VASP's mean charges of an element differed by 0.01 e in the median, and by about 0.3 e at most, in perchlorates, where our DFT code's match a calculation with all the electrons."}, "notes": ["A Bader charge is not an oxidation state: in a salt it's usually smaller, and in an alloy it also counts how the atoms share the space.", "Our own script averages the atoms' charges, and gives any maximum of the density on a bond between two like atoms of a non-metal or metalloid to those atoms.", "The values leave out spin–orbit coupling.", "The remaining notes are on the crystal's structure and ground state.", "In our tests on compounds of Rh, Ir, Pd, Pt or Au with oxygen or a halogen, the gap in r²SCAN+rVV10 was typically 30 to 50% narrower than HSE06's, which may itself be too wide.", "With spin–orbit coupling a gap in r²SCAN+rVV10 is usually too narrow, so it needn't be nearer the real one than the gap without."], "values": {"mean_charges_e": {"Rb": 0.81, "Au": -0.79, "H": -0.79, "Br": -0.83}, "mean_basin_volumes_Å3": {"Rb": 30.7, "Au": 49.9, "H": 28.3, "Br": 48.3}}, "structure": {"cell": {"a": 8.204, "b": 4.713, "c": 8.219, "beta": 109.2}, "sites": [["Rb", "2m", 0.2331, 0, 0.7323], ["Rb", "2n", 0.2407, 0.5, 0.2613], ["Au", "1a", 0, 0, 0], ["H", "1f", 0, 0.5, 0.5], ["Br", "1e", 0.5, 0.5, 0], ["Br", "1g", 0.5, 0, 0.5]], "relaxed_in": "r²SCAN+rVV10", "starting_structure": "a calculated one from the Alexandria database"}, "ground_state": {"method": "r²SCAN+rVV10", "program": "our DFT code", "energy_above_hull_meV_per_atom": 58, "magnetic_order": "none"}, "run_times": {"this_property": ["Our DFT code, r²SCAN+rVV10 single point with Bader charges (8 atoms, 120 k-points): 33 s on 4 vCPUs (Intel Xeon)."]}}